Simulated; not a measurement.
{"formula": "YAg5Cl8", "space_group": "I-4", "property": "effective masses", "method": {"name": "r²SCAN without spin–orbit coupling or phonons, as the bare bands' conductivity masses, averaged over each edge's carriers at 300 K", "program": "The DFT code and BoltzTraP2 26.3.1", "known_error": "In our tests against HSE06 with spin–orbit coupling, r²SCAN's mean masses were 8% off for the electrons of 12 semiconductors and 13% off for the holes of nine, which were mostly too light."}, "notes": ["A carrier's mass is the harmonic mean over directions.", "The distance to the next band is the least at one k-point, among the states within 0.1 eV of the edge.", "Coordinates of k are in the reciprocal axes of the conventional cell.", "The remaining notes are on the crystal's structure and ground state.", "r²SCAN puts Cu's and Ag's filled d levels too high, so such a compound's gap is typically 1 to 2 eV too narrow, and can close."], "structure": {"cell": {"a": 8.647, "c": 8.264}, "sites": [["Ag", "2a", 0, 0, 0], ["Ag", "8g", 0.1267, 0.2496, 0.6559], ["Y", "2c", 0, 0.5, 0.25], ["Cl", "8g", 0.0289, 0.3064, 0.9522], ["Cl", "8g", 0.0448, 0.2062, 0.3387]], "relaxed_in": "r²SCAN", "starting_structure": "a calculated one from the Alexandria database"}, "values": {"electron_mass_mₑ": 0.34, "electron_masses_by_direction_mₑ": {"in the ab plane": 0.35, "along c": 0.34}, "electron_density_of_states_mass_mₑ": 0.34, "effective_density_of_conduction_states_at_300_K_per_cm3": 5e+18, "conduction_bottom_at": "Γ", "distance_to_the_next_conduction_band_eV": 1.23, "hole_mass_mₑ": 1.8, "hole_masses_by_direction_mₑ": {"in the ab plane": 1.2, "along c": 32}, "hole_density_of_states_mass_mₑ": 4.0, "effective_density_of_valence_states_at_300_K_per_cm3": 2e+20, "valence_top_at": "zone-boundary point k = (0.5, 0.5, 0.5)", "distance_to_the_next_valence_band_eV": 0.17}, "ground_state": {"method": "r²SCAN", "program": "dft", "energy_above_hull_meV_per_atom": 31, "magnetic_order": "none"}, "run_times": {"this_property": ["r²SCAN single point with band energies (14 atoms, 3×3×3 k-mesh, bands at 32 k-points): 10 s on 4 vCPUs (AMD EPYC).", "r²SCAN single point with band energies, 5 runs (14 atoms, 3×3×3 k-mesh): from 18 s (bands at 51 k-points) to 65 s (bands at 320 k-points) on 16 vCPUs (Intel Xeon), summing to 3.1 min.", "BoltzTraP2, band interpolation and Boltzmann transport (14 atoms, 5 bands, 514 irreducible k-points): 19 s on 4 vCPUs (AMD EPYC).", "Together these used 52 vCPU-minutes."]}}